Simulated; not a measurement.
{"formula": "TbScO3", "space_group": "Pnma", "property": "the band gap in LAK, TASK, mTASK or HLE17, semilocal stand-ins for a hybrid", "method": {"name": "a meta-GGA made for gaps, starting from the crystal as relaxed in r²SCAN", "program": "VASP 6.6.1", "settings": {"functional": "TASK"}, "run_in": "TASK", "in_general": "Each meta-GGA is self-consistent on the ground state's structure and magnetic order, without spin–orbit coupling. Against measured gaps, our mean signed errors for s–p semiconductors and for insulators over 4.5 eV were: TASK +0.1 and −0.5 eV, mTASK +0.4 and +0.5, LAK −0.2 and −2.4, HLE17 −0.3 and −1.7, and r²SCAN −0.6 and −2.5. All were low for oxides with empty d shells, and TASK averaged −0.7 in oxides and fluorides. VASP gives the levels, and our own scripts find the band edges. Any check in GPAW calls Libxc through a wrapper of our own for LAK and HLE17, and makes some of its PAW files afresh.", "caveats": ["Our PAW files hold the 4f electrons of Tb in the core, as those of a trivalent ion, so its 4f moments and levels are left out unless a method treats that shell by name."]}, "values": {"band_gap_in_TASK_in_eV": 5.73, "excess_of_the_least_direct_gap_over_the_band_gap_in_TASK_in_eV": 0}, "structure": {"cell": {"a": 5.726, "b": 7.915, "c": 5.434}, "sites": [["Tb", "4c", 0.063, 0.25, 0.4802], ["Sc", "4a", 0, 0, 0], ["O", "4c", 0.4464, 0.25, 0.627], ["O", "8d", 0.1945, 0.5664, 0.6919]], "relaxed_in": "r²SCAN", "starting_structure": "a measured one from the Crystallography Open Database"}, "notes_on_the_results": {"notes": ["Band gap in TASK, by VASP, on the structure that r²SCAN gave: 5.73 eV, direct, at Γ.", "Band gap in r²SCAN itself, by our DFT code in the ground state: 5.07 eV, direct, at Γ."]}, "run_times": {"this_calculation": ["VASP, TASK ground state and band-edge search (20 atoms, 36 k-points): 8.9 min on 16 vCPUs (Intel Xeon)."]}}